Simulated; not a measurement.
{"formula": "La2Rh4AlSi3", "space_group": "P-4m2", "property": "electric field gradients and quadrupole couplings", "method": {"name": "r²SCAN", "program": "dft", "known_error": "In our tests on 74 crystals, 83 quadrupole couplings of various elements lay typically 10% from the measured ones, and within 25% four times in five, though small ones can be far off."}, "notes": ["The gradients are for atoms at rest. Vzz is the tensor's principal value of largest size. A coupling is the size of eQVzz/h, for the isotope's tabulated quadrupole moment Q (Stone, IAEA, INDC(NDS)-0833, 2021). A site's number counts its element's sites in the structure's order."], "values": {"sites": {"La": {"Vzz_1e21_V_per_m2": 5.34, "asymmetry": 0.41, "isotope": "139La", "quadrupole_coupling_size_MHz": 26.6, "highest_NQR_line_MHz": 5.6}, "Rh1": {"Vzz_1e21_V_per_m2": 1.66, "asymmetry": 0.0}, "Rh2": {"Vzz_1e21_V_per_m2": 2.14, "asymmetry": 0.0}, "Rh3": {"Vzz_1e21_V_per_m2": 7.63, "asymmetry": 0.18}, "Al": {"Vzz_1e21_V_per_m2": -0.74, "asymmetry": 0.0, "Vzz_axis": "along c", "isotope": "27Al", "quadrupole_coupling_size_MHz": 2.63, "highest_NQR_line_MHz": 0.789}, "Si1": {"Vzz_1e21_V_per_m2": -1.85, "asymmetry": 0.0}, "Si2": {"Vzz_1e21_V_per_m2": -1.68, "asymmetry": 0.22}}}, "structure": {"cell": {"a": 4.188, "c": 10.126}, "sites": [["La", "2g", 0, 0.5, 0.252], ["Rh", "1a", 0, 0, 0], ["Rh", "1b", 0.5, 0.5, 0], ["Rh", "2g", 0, 0.5, 0.6338], ["Al", "1c", 0.5, 0.5, 0.5], ["Si", "1d", 0, 0, 0.5], ["Si", "2g", 0, 0.5, 0.8771]], "relaxed_in": "r²SCAN", "starting_structure": "a calculated one from the Alexandria database"}, "ground_state": {"method": "r²SCAN", "program": "dft", "energy_above_hull_meV_per_atom": 45, "magnetic_order": "none"}, "notes_on_the_results": {"notes": ["By Löwdin's projections, Al's p orbital along the axis of Vzz holds 0.72 electrons, and the two across it 0.67 each on average. These counts move charge from anions to cations, so they compare only between sites with like neighbours, and to about 0.03 electron. In our tests an imbalance of under 0.2 electron followed the gradient poorly.", "At La, Rh1, Rh2, Rh3, Si1 and Si2, a coarser mesh of k-points may change the gradient by up to a quarter, or by 0.04 × 10²¹ V/m² where it is small."]}, "run_times": {"this_property": ["r²SCAN single point with electric field gradients (10 atoms, 2,250 k-points): 26 s on 16 vCPUs (AMD EPYC).", "r²SCAN single point with electric field gradients (10 atoms, 1,024 k-points): 46 s on 4 vCPUs (AMD EPYC).", "r²SCAN single point (10 atoms, 486 k-points): 31 s on 4 vCPUs (AMD EPYC).", "Together these used 12 vCPU-minutes."]}}